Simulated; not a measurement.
{"formula": "MgRh6P4", "space_group": "P-6m2", "property": "electron–phonon coupling and superconductivity", "method": {"name": "Harmonic phonons and their coupling to the electrons by linear response in r²SCAN, without spin–orbit coupling, and then the isotropic Eliashberg equations, with an assumed μ* of 0.13, the conventional value (arXiv:cond-mat/9604124), which we take at the phonons' root mean square energy", "program": "dft", "known_error": "In our tests on 39 superconductors it gave 0.3 to 5.5 times the measured transition temperature, and typically 1.3 times, on 20 its λ was typically 1.5 times the value inferred from experiment, and a few metals that hardly superconduct, or don't, got transitions of up to 12 K."}, "notes": ["The mesh of phonons stands for a supercell 14 Å wide. The electrons' smearing of 0.4 eV, with which the phonons were calculated, can hide a weak charge-density wave. For the sums over the Fermi surface, the phonons and their coupling were interpolated onto a much denser mesh.", "Our own script gets the gap at 0 K, which is Δ and not 2Δ, from the isotropic transition by Mitrović's fit, the coherence length from that gap, and the penetration depth from λ and the plasma energy, as means over directions for a crystal without defects."], "caution": "Some of these results are doubtful; see the notes after them.", "structure": {"cell": {"a": 7.026, "c": 3.532}, "sites": [["Mg", "1a", 0, 0, 0], ["Rh", "3j", 0.5339, 0.4661, 0], ["Rh", "3k", 0.1923, 0.8077, 0.5], ["P", "1c", "1/3", "2/3", 0], ["P", "3k", 0.8135, 0.1865, 0.5]], "relaxed_in": "r²SCAN", "starting_structure": "a measured one from the Crystallography Open Database"}, "values": {"electron_phonon_coupling_lambda": 0.51, "lambda_by_the_element_that_moves": {"Mg": 0.02, "Rh": 0.4, "P": 0.09}, "three_lowest_branches_share_of_lambda_percent": 25, "most_strongly_coupled_share_of_the_zone_that_gives_half_of_lambda_percent": 39, "superconducting_temperature_K": 1.2, "superconducting_temperature_at_other_mu_star_K": {"0.10": 2.0, "0.16": 0.6}, "superconducting_temperature_anisotropic_K": 1.0, "superconducting_temperature_by_mcmillans_formula_K": 1.4, "superconducting_temperature_by_allen_and_dynes_formula_K": 1.4, "superconducting_gap_meV": 0.18, "gap_spread_percent": 50, "london_penetration_depth_nm": 95, "coherence_length_nm": 250, "sommerfeld_coefficient_with_phonon_enhancement_mJ_per_K2_per_mol_of_formula_units": 14, "states_of_both_spins_at_fermi_level_per_eV_per_atom": 0.35, "plasma_energy_eV": 2.6, "root_mean_square_fermi_speed_1e6_m_per_s": 0.31, "coupling_weighted_logarithmic_mean_phonon_energy_meV": 15, "coupling_weighted_root_mean_square_phonon_energy_meV": 21, "lambda_times_mean_square_phonon_energy_meV2": 220, "phonon_energy_below_which_half_of_lambda_lies_meV": 15, "highest_phonon_energy_meV": 54}, "ground_state": {"method": "r²SCAN", "program": "dft", "energy_above_hull_meV_per_atom": 32, "magnetic_order": "none"}, "notes_on_the_results": {"notes": ["The density of states is averaged over much less than 0.1 eV, and a mean over that range differs from it.", "The anisotropic transition temperature is from equations that let the gap vary over the Fermi surface, and follow the density of states away from the Fermi level. At a quarter of that temperature, the middle 90% of the states at the Fermi level have gaps of 0.12 to 0.20 meV, a spread of 50% of their mean.", "With an eighth of the points on the mesh for the Fermi surface, λ comes out within 1%, and the transition within 0.1 K. The density of states on the mesh for the Fermi surface is 3% below the converged one, so λ is probably about as much too low. The figure that is given for the states at the Fermi level is the converged one, and not the mesh's. The phonons' own mesh wasn't refined."]}, "run_times": {"this_property": ["r²SCAN single point, 2 runs (11 atoms): 9 s (112 k-points) and 19 s (686 k-points) on 4 vCPUs (AMD EPYC).", "r²SCAN relaxation (11 atoms, 297 k-points, 2 steps): 15 s on 4 vCPUs (AMD EPYC).", "r²SCAN DFPT electron–phonon coupling with its ground state, Boltzmann resistivity and Eliashberg equations (11 atoms, 128 k-points, 16-point q-mesh, 3,456-point fine k- and q-mesh): 5.2 min on 60 vCPUs (AMD EPYC).", "Together these used 5.2 vCPU-hours."]}}